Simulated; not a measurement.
{"formula": "C12H8BrF3N2O3", "space_group": "P-1", "property": "band gap", "method": {"name": "HSE06, without phonons or spin–orbit coupling, but for the values that name the coupling", "program": "dft", "known_error": ""}, "notes": ["HSE06's band edges were sought on its k-mesh, at points where the ground state's bands lie at or near their edges, and where its own levels pointed to a narrower gap. So a place that symmetry doesn't fix is usually taken from those bands, and is only rough.", "Coordinates of k are in the reciprocal axes of the conventional cell."], "structure": {"cell": {"a": 6.659, "b": 9.276, "c": 10.258, "alpha": 102.37, "beta": 91.35, "gamma": 104.09}, "sites": [["C", "2i", 0.0171, 0.4158, 0.1623], ["C", "2i", 0.1399, 0.7361, 0.8604], ["C", "2i", 0.2141, 0.9168, 0.2705], ["C", "2i", 0.2282, 0.9241, 0.5235], ["C", "2i", 0.2349, 0.9558, 0.0362], ["C", "2i", 0.2377, 0.9818, 0.4073], ["C", "2i", 0.2489, 0.014, 0.1846], ["C", "2i", 0.2714, 0.0451, 0.6345], ["C", "2i", 0.3067, 0.1808, 0.5884], ["C", "2i", 0.3177, 0.2278, 0.3554], ["C", "2i", 0.3516, 0.3363, 0.6606], ["C", "2i", 0.3864, 0.365, 0.815], ["H", "2i", 0.0292, 0.5104, 0.8957], ["H", "2i", 0.0293, 0.4725, 0.2682], ["H", "2i", 0.0894, 0.8125, 0.8073], ["H", "2i", 0.1688, 0.3999, 0.1353], ["H", "2i", 0.1731, 0.7943, 0.2347], ["H", "2i", 0.294, 0.7267, 0.8319], ["H", "2i", 0.2772, 0.0388, 0.7388], ["H", "2i", 0.3598, 0.35, 0.3939], ["O", "2i", 0.159, 0.8053, 0.0024], ["O", "2i", 0.2857, 0.0372, 0.9583], ["O", "2i", 0.3645, 0.4467, 0.6109], ["N", "2i", 0.2864, 0.1399, 0.4488], ["N", "2i", 0.3019, 0.1685, 0.228], ["Br", "2i", 0.1748, 0.7154, 0.5194], ["F", "2i", 0.2143, 0.2995, 0.8674], ["F", "2i", 0.4358, 0.514, 0.8694], ["F", "2i", 0.4588, 0.692, 0.1494]], "relaxed_in": "r²SCAN+rVV10", "starting_structure": "a measured one from the Crystallography Open Database"}, "values": {"band_gap_eV": 3.03, "gap_type": "indirect, but nearly direct", "valence_top_at": "near k = (0.38, −0.62, 0.28)", "conduction_bottom_at": "zone-boundary point k = (0, 0.5, 0)", "least_direct_gap_eV": 3.06, "least_direct_gap_at": "zone-boundary point k = (0, 0.5, 0)", "band_gap_with_spin_orbit_eV": 3.03}, "ground_state": {"method": "r²SCAN+rVV10", "program": "dft", "energy_above_hull_meV_per_atom": 308, "band_gap_eV": 2.39, "magnetic_order": "none"}, "notes_on_the_results": {"notes": ["Spin–orbit coupling doesn't change the gap in r²SCAN on this structure, and so is taken not to change HSE06's."]}, "run_times": {"this_property": ["HSE06 single point with band energies (58 atoms, 20 k-points, bands at 8 k-points): 31 s on 32 vCPUs (Intel Xeon).", "r²SCAN single point, 2 runs (58 atoms): 13 s (16 k-points) and 13 s (72 k-points) on 16 vCPUs.", "r²SCAN single point with band energies, 3 runs (58 atoms, 16 k-points): from 8 s (bands at 15 k-points) to 25 s (bands at 81 k-points) on 16 vCPUs, summing to 52 s.", "r²SCAN+SOC single point with band energies (58 atoms, 16 k-points, with a search for the band edges over many further k-points): 18 s on 16 vCPUs (AMD EPYC).", "Together these used 42 vCPU-minutes.", "Of these, the runs added for a study of the band edges with spin–orbit coupling (methods run: r²SCAN, r²SCAN+SOC) used 26 vCPU-minutes.", "A calculation may also rest on runs that weren't added for it."]}}